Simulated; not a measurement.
{"formula": "ScPtIn", "space_group": "P-62m", "property": "electron–phonon coupling and superconductivity", "method": {"name": "Harmonic phonons and their coupling to the electrons by linear response in r²SCAN, without spin–orbit coupling, and then the isotropic Eliashberg equations, with an assumed μ* of 0.13, the conventional value (arXiv:cond-mat/9604124), which we take at the phonons' root mean square energy", "program": "dft", "known_error": "In our tests on 39 superconductors it gave 0.3 to 5.5 times the measured transition temperature, and typically 1.3 times, on 20 its λ was typically 1.5 times the value inferred from experiment, and a few metals that hardly superconduct, or don't, got transitions of up to 12 K."}, "notes": ["The mesh of phonons stands for a supercell 14 Å wide. The electrons' smearing of 0.4 eV, with which the phonons were calculated, can hide a weak charge-density wave. For the sums over the Fermi surface, the phonons and their coupling were interpolated onto a much denser mesh.", "Our own script gets the gap at 0 K, which is Δ and not 2Δ, from the isotropic transition by Mitrović's fit, the coherence length from that gap, and the penetration depth from λ and the plasma energy, as means over directions for a crystal without defects."], "caution": "Some of these results are doubtful; see the notes after them.", "values": {"electron_phonon_coupling_lambda": 0.69, "lambda_by_the_element_that_moves": {"Sc": 0.19, "Pt": 0.27, "In": 0.22}, "three_lowest_branches_share_of_lambda_percent": 29, "most_strongly_coupled_share_of_the_zone_that_gives_half_of_lambda_percent": 34, "superconducting_temperature_K": 3.0, "superconducting_temperature_at_other_mu_star_K": {"0.10": 4.1, "0.16": 2.1}, "superconducting_temperature_anisotropic_K": 3.7, "superconducting_temperature_by_mcmillans_formula_K": 3.4, "superconducting_temperature_by_allen_and_dynes_formula_K": 3.5, "superconducting_gap_meV": 0.46, "gap_spread_percent": 58, "london_penetration_depth_nm": 68, "coherence_length_nm": 95, "sommerfeld_coefficient_with_phonon_enhancement_mJ_per_K2_per_mol_of_formula_units": 10, "states_of_both_spins_at_fermi_level_per_eV_per_atom": 0.84, "plasma_energy_eV": 3.8, "root_mean_square_fermi_speed_1e6_m_per_s": 0.35, "coupling_weighted_logarithmic_mean_phonon_energy_meV": 12, "coupling_weighted_root_mean_square_phonon_energy_meV": 16, "lambda_times_mean_square_phonon_energy_meV2": 170, "phonon_energy_below_which_half_of_lambda_lies_meV": 13, "highest_phonon_energy_meV": 28}, "structure": {"cell": {"a": 7.562, "c": 3.527}, "sites": [["Sc", "3f", 0.3994, 0, 0], ["Pt", "1a", 0, 0, 0], ["Pt", "2d", "1/3", "2/3", 0.5], ["In", "3g", 0.7274, 0, 0.5]], "relaxed_in": "r²SCAN", "starting_structure": "a calculated one from the Materials Project"}, "ground_state": {"method": "r²SCAN", "program": "dft", "energy_above_hull_meV_per_atom": 0, "magnetic_order": "none"}, "notes_on_the_results": {"notes": ["The density of states is averaged over much less than 0.1 eV, and a mean over that range differs from it.", "The anisotropic transition temperature is from equations that let the gap vary over the Fermi surface, and follow the density of states away from the Fermi level. At a quarter of that temperature, the middle 90% of the states at the Fermi level have gaps of 0.37 to 0.69 meV, a spread of 58% of their mean.", "With an eighth of the points on the mesh for the Fermi surface, λ comes out 2% higher, and the transition 0.1 K higher. The full mesh's density of states is within 3% of the converged one. There were 2 runs, in which the phonons' mesh, the k-points and the Fermi surface's mesh stood for supercells of the following widths. The run at 14, 28 and 85 Å gave this result. At 18, 35 and 106 Å, the Fermi surface wasn't well resolved, and λ was 0.88. No larger mesh was tried, by our limits on a calculation's memory and time. Plainly interpolated, some phonons would be imaginary, and only their correction on a finer mesh of k-points makes them real, so λ is rougher than usual.", "The Fermi level lies on a narrow peak, where the density of states is 37% above its mean over about 0.2 eV either way. The smeared phonons don't feel that peak, and scattering would wash it out, so λ may be too high. Spin fluctuations are left out, and if they are strong here they would lower the transition, or remove it. Spin–orbit coupling is left out, which may matter with Pt.", "The remaining notes are on the crystal's structure and ground state.", "Learned potentials relaxed some other structures of this formula and put them higher, and DFT didn't calculate them, so one may still be lower."]}, "run_times": {"this_property": ["r²SCAN single point, 2 runs (9 atoms): 8 s (63 k-points) and 23 s (686 k-points) on 4 vCPUs (AMD EPYC).", "r²SCAN relaxation (9 atoms, 275 k-points, 6 steps): 34 s on 4 vCPUs (AMD EPYC).", "r²SCAN relaxation (9 atoms, 686 k-points, 5 steps): 15 s on 16 vCPUs (AMD EPYC).", "r²SCAN DFPT electron–phonon coupling with its ground state, Boltzmann resistivity and Eliashberg equations, 2 runs (9 atoms): 9.1 min (128 k-points, 16-point q-mesh, 3,456-point fine k- and q-mesh) and 14 min (360 k-points, 45-point q-mesh, 9,720-point fine k- and q-mesh) on 60 vCPUs.", "Together these used 24 vCPU-hours."]}}